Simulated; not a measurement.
{"material": "amorphous La₀.₉Zn₀.₁O₁.₄₅ on Ga₂AsP", "family": "amorphous insulators on silicon, germanium and other cubic channels", "design": {"channel": "Ga2AsP", "host": "La", "guest": "Zn", "share": 0.1, "nitrogen": 0}, "what": "one periodic stack of amorphous La₀.₉Zn₀.₁O₁.₄₅ and Ga₂AsP(001), with two interfaces", "formula": "Ga48La42Zn5As20O80P20", "method": "A stack is periodic, with two abrupt interfaces on Ga₂AsP(001), and has no native oxide, interlayer, hydrogen or fixed charge. Both of the channel's faces end in Ga. The insulator has just enough extra anions to take the electrons of the faces' cut bonds. The channel is an unstrained, ordered cell of eight atoms, and not a random alloy. The insulator was melted and quenched between the faces by the learned potential PET-MAD, with every mass set to 25 u, under restraints that keep the channel whole, its back bonds free of anions, the anions apart and the film unpolarised. Then r²SCAN relaxed it for up to about eight steps at one k-point, with the channel's inner planes held, and lined up the two sides by the potentials at their atoms. The insulator's edges are medians over 6 cells of the glass alone, which PET-MAD quenched and r²SCAN relaxed. They are from PBE0 with 1/ε∞ of exact exchange, in one snapshot of PET-MAD's zero-point and 300 K vibrations. The channel's edges are HSE06's at r²SCAN's lattice, with the valence edge raised as spin–orbit coupling raises r²SCAN's. The code is our DFT code, but for the channel's lattice and spin–orbit shift and the glass's ε∞, which are VASP's.", "check_against_measurements": {"summary": "This method failed its check, against internal photoemission from one group on 12 channels and photoemission from seven groups on silicon. Between channels, a change in the insulator's conduction edge over the channel's valence edge was 0.68 eV off (root mean square), where 0.5 was allowed and predicting no change gives 0.70. A change of insulator was 0.69 eV off for electrons, against 0.64, and 0.87 for holes, against 0.92. Without silica, both were about twice as far off as predicting no change. Against internal photoemission, the conduction edges of insulators other than silica lay 0.5 eV too low on silicon, on average, and 0.5 eV too high on germanium. Barriers for holes were 0.7 eV too high on average, and Al₂O₃'s and HfO₂'s on silicon 0.9 to 2.3 eV too high. Nine of the alloy channels weren't compared, SiGe among them. The channel's gap, which the barrier for electrons subtracts, is unchecked, as are the density, the permittivity and the bonds.", "properties": {}}, "caveats": ["The potential feels no long-range field, and it sets where the ions near the interface end up, and so the interface's dipole. Melting eight pairs again in r²SCAN moved their mean barriers by up to 0.7 eV, and the standard errors leave that out.", "A stack has a gap if r²SCAN gives it over 0.3 eV at its one k-point. The others are averaged in, and the mean is unsound if they are the majority.", "By our own rule, a cell is partly crystallised if its cations' strongest Bragg peak is over half a perfect crystal's. Glassy ones have 0.15 to 0.4 of it, and some lie between.", "The hybrid's gaps of these glasses can miss those of real films by about 2 eV either way. Silica's is 9.9 eV against a measured 8.9 (Afanas'ev and Stesmans, 2000)."], "this_stack": {"electron_barrier_ev": 1.545, "hole_barrier_ev": 1.784, "r2scan_gap_at_one_k_point_ev": 1.862}, "mean_of_all_stacks": {"electron_barrier_ev": 1.378, "hole_barrier_ev": 1.951, "percent_with_a_gap": 100.0}, "partly_crystallised": false, "strongest_bragg_peak_of_the_cations": 0.22, "mean_atom_of_the_channel_faces": {"bonds_to_insulator_anions": 1.938, "bonds_to_insulator_cations": 0.062, "bonds_along_the_face": 0.0, "share_with_under_four_bonds": 0.062}, "largest_force_left_ev_angstrom": 0.218, "quench_ps": 13.8, "structure_from_learned_potential": {"lattice_angstrom": [[11.115, 0.0, 0.0], [0.0, 11.115, 0.0], [0.0, 0.0, 33.914]], "sites_fractional": [["Ga", 0.9972, 0.9917, 0.406], ["Ga", 0.2607, 0.2778, 0.4159], ["Ga", 0.9754, 0.4816, 0.4135], ["Ga", 0.2543, 0.7954, 0.4085], ["Ga", 0.4952, 0.987, 0.411], ["Ga", 0.7738, 0.2754, 0.4111], ["Ga", 0.498, 0.4829, 0.4093], ["Ga", 0.7683, 0.7762, 0.4092], ["P", 0.1232, 0.3794, 0.3729], ["As", 0.3749, 0.1324, 0.3732], ["P", 0.1256, 0.8841, 0.3642], ["As", 0.3744, 0.6329, 0.3734], ["P", 0.6275, 0.3718, 0.3682], ["As", 0.8809, 0.1348, 0.3691], ["P", 0.6291, 0.882, 0.369], ["As", 0.876, 0.6274, 0.3705], ["Ga", 0.0108, 0.2541, 0.3279], ["Ga", 0.252, 0.0098, 0.3273], ["Ga", 0.0042, 0.7482, 0.3273], ["Ga", 0.2465, 0.504, 0.3299], ["Ga", 0.5047, 0.2488, 0.3282], ["Ga", 0.7488, 0.0067, 0.3278], ["Ga", 0.5064, 0.7518, 0.3288], ["Ga", 0.7461, 0.5031, 0.3283], ["P", 0.125, 0.125, 0.2868], ["As", 0.375, 0.375, 0.2868], ["P", 0.125, 0.625, 0.2868], ["As", 0.375, 0.875, 0.2868], ["P", 0.625, 0.125, 0.2868], ["As", 0.875, 0.375, 0.2868], ["P", 0.625, 0.625, 0.2868], ["As", 0.875, 0.875, 0.2868], ["Ga", 0.0044, 0.0, 0.2458], ["Ga", 0.2456, 0.25, 0.2458], ["Ga", 0.0044, 0.5, 0.2458], ["Ga", 0.2456, 0.75, 0.2458], ["Ga", 0.5044, 0.0, 0.2458], ["Ga", 0.7456, 0.25, 0.2458], ["Ga", 0.5044, 0.5, 0.2458], ["Ga", 0.7456, 0.75, 0.2458], ["P", 0.125, 0.375, 0.2048], ["As", 0.375, 0.125, 0.2048], ["P", 0.125, 0.875, 0.2048], ["As", 0.375, 0.625, 0.2048], ["P", 0.625, 0.375, 0.2048], ["As", 0.875, 0.125, 0.2048], ["P", 0.625, 0.875, 0.2048], ["As", 0.875, 0.625, 0.2048], ["Ga", 0.0044, 0.25, 0.1639], ["Ga", 0.2456, 0.0, 0.1639], ["Ga", 0.0044, 0.75, 0.1639], ["Ga", 0.2456, 0.5, 0.1639], ["Ga", 0.5044, 0.25, 0.1639], ["Ga", 0.7456, 0.0, 0.1639], ["Ga", 0.5044, 0.75, 0.1639], ["Ga", 0.7456, 0.5, 0.1639], ["P", 0.125, 0.125, 0.1229], ["As", 0.375, 0.375, 0.1229], ["P", 0.125, 0.625, 0.1229], ["As", 0.375, 0.875, 0.1229], ["P", 0.625, 0.125, 0.1229], ["As", 0.875, 0.375, 0.1229], ["P", 0.625, 0.625, 0.1229], ["As", 0.875, 0.875, 0.1229], ["Ga", 0.0057, 0.998, 0.0824], ["Ga", 0.2459, 0.2451, 0.0821], ["Ga", 0.0097, 0.4954, 0.0811], ["Ga", 0.2421, 0.7504, 0.0813], ["Ga", 0.5113, 0.9929, 0.0821], ["Ga", 0.7526, 0.242, 0.0823], ["Ga", 0.5044, 0.5021, 0.0821], ["Ga", 0.7485, 0.7454, 0.0809], ["P", 0.1226, 0.3613, 0.0391], ["As", 0.3719, 0.1071, 0.0411], ["P", 0.1186, 0.8725, 0.0391], ["As", 0.3668, 0.6207, 0.0399], ["P", 0.6349, 0.3704, 0.042], ["As", 0.8798, 0.1178, 0.04], ["P", 0.6277, 0.8708, 0.039], ["As", 0.8829, 0.6207, 0.0393], ["Ga", 0.0168, 0.2198, 0.9953], ["Ga", 0.2242, 0.0063, 0.9975], ["Ga", 0.9768, 0.7705, 0.9962], ["Ga", 0.2647, 0.4643, 0.0013], ["Ga", 0.4745, 0.2728, 0.0152], ["Ga", 0.7685, 0.9805, 0.9982], ["Ga", 0.5147, 0.7291, 0.0017], ["Ga", 0.7432, 0.5056, 0.0003], ["O", 0.3795, 0.6651, 0.5024], ["O", 0.092, 0.3257, 0.602], ["O", 0.5589, 0.2189, 0.6206], ["O", 0.3987, 0.5663, 0.6978], ["O", 0.6611, 0.5794, 0.8517], ["La", 0.2404, 0.9033, 0.5817], ["O", 0.036, 0.5439, 0.4596], ["O", 0.9114, 0.5336, 0.5439], ["O", 0.8431, 0.8423, 0.6232], ["O", 0.9326, 0.2836, 0.9546], ["O", 0.6822, 0.0666, 0.9615], ["La", 0.3391, 0.2805, 0.7377], ["O", 0.2006, 0.4874, 0.5289], ["O", 0.0942, 0.597, 0.669], ["La", 0.9315, 0.9782, 0.5769], ["O", 0.5483, 0.6088, 0.6204], ["La", 0.7615, 0.9922, 0.4811], ["La", 0.1273, 0.1859, 0.6504], ["La", 0.5524, 0.2834, 0.4782], ["O", 0.7016, 0.7922, 0.9001], ["La", 0.7444, 0.5551, 0.4916], ["O", 0.3755, 0.3899, 0.4334], ["O", 0.9249, 0.8329, 0.5172], ["O", 0.1982, 0.4197, 0.7643], ["O", 0.7349, 0.7171, 0.7668], ["O", 0.0387, 0.7007, 0.9508], ["O", 0.852, 0.1474, 0.6075], ["O", 0.6915, 0.0967, 0.6958], ["La", 0.3129, 0.7702, 0.8298], ["La", 0.1337, 0.4995, 0.8288], ["O", 0.1334, 0.3703, 0.8829], ["O", 0.5783, 0.4933, 0.4564], ["La", 0.2488, 0.562, 0.4668], ["La", 0.4934, 0.4642, 0.8284], ["O", 0.1449, 0.0513, 0.5369], ["Zn", 0.9627, 0.6962, 0.5482], ["La", 0.5653, 0.9362, 0.9207], ["O", 0.6619, 0.0135, 0.7878], ["O", 0.6983, 0.7518, 0.4575], ["La", 0.1494, 0.5413, 0.6045], ["O", 0.6588, 0.9312, 0.5402], ["O", 0.5859, 0.7758, 0.7013], ["O", 0.8572, 0.8432, 0.83], ["La", 0.2136, 0.6042, 0.7245], ["La", 0.942, 0.7247, 0.7803], ["O", 0.2179, 0.2241, 0.4647], ["O", 0.8699, 0.8745, 0.9722], ["O", 0.7703, 0.4692, 0.9472], ["O", 0.4779, 0.653, 0.7925], ["La", 0.4778, 0.3977, 0.6463], ["La", 0.9998, 0.3094, 0.7444], ["La", 0.8548, 0.2974, 0.5596], ["La", 0.9218, 0.8094, 0.8962], ["La", 0.8144, 0.4424, 0.827], ["O", 0.1597, 0.6954, 0.7873], ["La", 0.459, 0.0797, 0.8314], ["O", 0.5236, 0.9078, 0.6207], ["O", 0.9624, 0.0113, 0.8852], ["O", 0.0826, 0.9833, 0.6295], ["La", 0.6693, 0.7783, 0.5941], ["O", 0.3121, 0.6949, 0.5995], ["O", 0.6557, 0.4333, 0.7825], ["La", 0.5188, 0.8081, 0.4928], ["O", 0.6246, 0.6131, 0.989], ["O", 0.47, 0.263, 0.7974], ["O", 0.7161, 0.1844, 0.4515], ["La", 0.2885, 0.035, 0.4814], ["O", 0.2708, 0.928, 0.9527], ["O", 0.3283, 0.0748, 0.6081], ["O", 0.5367, 0.0234, 0.4628], ["O", 0.6831, 0.3668, 0.5237], ["La", 0.6496, 0.2305, 0.7544], ["La", 0.5154, 0.0736, 0.5677], ["La", 0.7319, 0.2506, 0.9268], ["O", 0.1341, 0.1244, 0.9719], ["O", 0.2429, 0.8089, 0.6978], ["La", 0.2284, 0.9727, 0.7418], ["O", 0.0667, 0.744, 0.5895], ["La", 0.2489, 0.7228, 0.9354], ["O", 0.9647, 0.5751, 0.868], ["O", 0.9361, 0.8448, 0.7241], ["O", 0.1723, 0.8259, 0.8833], ["La", 0.5866, 0.5877, 0.737], ["O", 0.8226, 0.2829, 0.8709], ["O", 0.3373, 0.1495, 0.8852], ["O", 0.5251, 0.405, 0.8964], ["O", 0.3757, 0.8834, 0.4316], ["O", 0.869, 0.1059, 0.5242], ["O", 0.0237, 0.2918, 0.5199], ["La", 0.0017, 0.4675, 0.9271], ["Zn", 0.0316, 0.4582, 0.5085], ["La", 0.4361, 0.572, 0.5603], ["O", 0.8488, 0.4009, 0.436], ["La", 0.6143, 0.5944, 0.9189], ["O", 0.9411, 0.25, 0.6847], ["La", 0.8182, 0.0828, 0.8375], ["O", 0.3846, 0.3582, 0.981], ["O", 0.3165, 0.5636, 0.8618], ["La", 0.423, 0.7455, 0.6584], ["Zn", 0.8094, 0.161, 0.6611], ["O", 0.6213, 0.6647, 0.5363], ["O", 0.1514, 0.1653, 0.7294], ["O", 0.4793, 0.8748, 0.8592], ["O", 0.3858, 0.9311, 0.5328], ["La", 0.65, 0.7805, 0.8274], ["La", 0.1637, 0.039, 0.9017], ["O", 0.469, 0.7494, 0.9488], ["La", 0.3242, 0.3512, 0.9105], ["O", 0.3359, 0.4219, 0.5948], ["La", 0.2269, 0.2768, 0.5497], ["O", 0.4015, 0.0737, 0.7283], ["O", 0.8878, 0.8814, 0.4288], ["Zn", 0.0297, 0.1333, 0.4969], ["O", 0.0643, 0.0148, 0.4559], ["O", 0.6422, 0.0874, 0.8767], ["O", 0.4146, 0.1966, 0.5223], ["O", 0.1701, 0.7608, 0.4541], ["O", 0.5402, 0.348, 0.7115], ["O", 0.9589, 0.5038, 0.7812], ["La", 0.019, 0.8009, 0.6603], ["O", 0.8476, 0.239, 0.7856], ["La", 0.4761, 0.0869, 0.6633], ["La", 0.7234, 0.9037, 0.7261], ["Zn", 0.0239, 0.8341, 0.4711], ["O", 0.323, 0.265, 0.6703], ["O", 0.2922, 0.9671, 0.8054], ["O", 0.2124, 0.5057, 0.9517]]}, "structure_after_r2scan": {"lattice_angstrom": [[11.115, 0.0, 0.0], [0.0, 11.115, 0.0], [0.0, 0.0, 33.914]], "sites_fractional": [["Ga", 0.9938, 0.9902, 0.4053], ["Ga", 0.2598, 0.2775, 0.4145], ["Ga", 0.9758, 0.481, 0.4129], ["Ga", 0.2531, 0.7948, 0.4086], ["Ga", 0.495, 0.9852, 0.4114], ["Ga", 0.7729, 0.2755, 0.4107], ["Ga", 0.4961, 0.483, 0.4085], ["Ga", 0.7636, 0.7756, 0.4101], ["P", 0.1221, 0.3787, 0.3715], ["As", 0.376, 0.1315, 0.3726], ["P", 0.1245, 0.8834, 0.3638], ["As", 0.3735, 0.6338, 0.3731], ["P", 0.6267, 0.3724, 0.3676], ["As", 0.8798, 0.1351, 0.3686], ["P", 0.6279, 0.8815, 0.3686], ["As", 0.8737, 0.6279, 0.3708], ["Ga", 0.0107, 0.2535, 0.3276], ["Ga", 0.2518, 0.0092, 0.3275], ["Ga", 0.0031, 0.7471, 0.3276], ["Ga", 0.2461, 0.5038, 0.3301], ["Ga", 0.505, 0.2486, 0.3282], ["Ga", 0.7483, 0.0064, 0.3281], ["Ga", 0.506, 0.7514, 0.329], ["Ga", 0.7459, 0.5031, 0.3285], ["P", 0.125, 0.125, 0.2868], ["As", 0.375, 0.375, 0.2868], ["P", 0.125, 0.625, 0.2868], ["As", 0.375, 0.875, 0.2868], ["P", 0.625, 0.125, 0.2868], ["As", 0.875, 0.375, 0.2868], ["P", 0.625, 0.625, 0.2868], ["As", 0.875, 0.875, 0.2868], ["Ga", 0.0044, 0.0, 0.2458], ["Ga", 0.2456, 0.25, 0.2458], ["Ga", 0.0044, 0.5, 0.2458], ["Ga", 0.2456, 0.75, 0.2458], ["Ga", 0.5044, 0.0, 0.2458], ["Ga", 0.7456, 0.25, 0.2458], ["Ga", 0.5044, 0.5, 0.2458], ["Ga", 0.7456, 0.75, 0.2458], ["P", 0.125, 0.375, 0.2048], ["As", 0.375, 0.125, 0.2048], ["P", 0.125, 0.875, 0.2048], ["As", 0.375, 0.625, 0.2048], ["P", 0.625, 0.375, 0.2048], ["As", 0.875, 0.125, 0.2048], ["P", 0.625, 0.875, 0.2048], ["As", 0.875, 0.625, 0.2048], ["Ga", 0.0044, 0.25, 0.1639], ["Ga", 0.2456, 0.0, 0.1639], ["Ga", 0.0044, 0.75, 0.1639], ["Ga", 0.2456, 0.5, 0.1639], ["Ga", 0.5044, 0.25, 0.1639], ["Ga", 0.7456, 0.0, 0.1639], ["Ga", 0.5044, 0.75, 0.1639], ["Ga", 0.7456, 0.5, 0.1639], ["P", 0.125, 0.125, 0.1229], ["As", 0.375, 0.375, 0.1229], ["P", 0.125, 0.625, 0.1229], ["As", 0.375, 0.875, 0.1229], ["P", 0.625, 0.125, 0.1229], ["As", 0.875, 0.375, 0.1229], ["P", 0.625, 0.625, 0.1229], ["As", 0.875, 0.875, 0.1229], ["Ga", 0.0053, 0.9987, 0.0823], ["Ga", 0.2457, 0.2456, 0.082], ["Ga", 0.0091, 0.4967, 0.0809], ["Ga", 0.2417, 0.7506, 0.0814], ["Ga", 0.5108, 0.9936, 0.0818], ["Ga", 0.7517, 0.2427, 0.0824], ["Ga", 0.5041, 0.5025, 0.082], ["Ga", 0.7477, 0.7454, 0.0806], ["P", 0.1231, 0.3628, 0.0395], ["As", 0.3711, 0.1081, 0.0407], ["P", 0.118, 0.8726, 0.0396], ["As", 0.3663, 0.6212, 0.0402], ["P", 0.6344, 0.3719, 0.0423], ["As", 0.8792, 0.1196, 0.0405], ["P", 0.6269, 0.8704, 0.0389], ["As", 0.8824, 0.6221, 0.0387], ["Ga", 0.0163, 0.223, 0.9959], ["Ga", 0.2229, 0.0061, 0.9976], ["Ga", 0.9769, 0.7733, 0.9956], ["Ga", 0.2642, 0.4668, 0.001], ["Ga", 0.4744, 0.2737, 0.0144], ["Ga", 0.7667, 0.9833, 0.9988], ["Ga", 0.5131, 0.7284, 0.0013], ["Ga", 0.7411, 0.5072, 0.9999], ["O", 0.3805, 0.6641, 0.5045], ["O", 0.0684, 0.3238, 0.5991], ["O", 0.5332, 0.2159, 0.6258], ["O", 0.4026, 0.5735, 0.701], ["O", 0.6584, 0.5884, 0.8494], ["La", 0.2348, 0.9222, 0.5837], ["O", 0.0421, 0.5416, 0.4577], ["O", 0.912, 0.5325, 0.542], ["O", 0.8241, 0.8503, 0.6286], ["O", 0.933, 0.2904, 0.9559], ["O", 0.6777, 0.073, 0.9638], ["La", 0.3089, 0.2456, 0.7453], ["O", 0.198, 0.4889, 0.5295], ["O", 0.0728, 0.5889, 0.6671], ["La", 0.9162, 0.9744, 0.5786], ["O", 0.5326, 0.6218, 0.624], ["La", 0.7592, 0.9912, 0.482], ["La", 0.1223, 0.1934, 0.65], ["La", 0.5507, 0.2828, 0.4771], ["O", 0.7008, 0.7976, 0.9007], ["La", 0.7341, 0.5555, 0.4941], ["O", 0.3731, 0.3904, 0.4317], ["O", 0.9192, 0.8352, 0.5153], ["O", 0.1975, 0.4123, 0.7712], ["O", 0.7384, 0.7362, 0.7661], ["O", 0.0381, 0.7059, 0.9499], ["O", 0.8304, 0.1475, 0.6057], ["O", 0.7014, 0.1059, 0.699], ["La", 0.3125, 0.7845, 0.8265], ["La", 0.1333, 0.5078, 0.8289], ["O", 0.1324, 0.3788, 0.8832], ["O", 0.575, 0.4935, 0.4557], ["La", 0.2524, 0.5616, 0.4682], ["La", 0.4882, 0.478, 0.8258], ["O", 0.1413, 0.0466, 0.5345], ["Zn", 0.9547, 0.6975, 0.5455], ["La", 0.5629, 0.9391, 0.9227], ["O", 0.6615, 0.0338, 0.7885], ["O", 0.6921, 0.753, 0.4581], ["La", 0.1285, 0.5375, 0.6027], ["O", 0.6567, 0.9381, 0.5438], ["O", 0.5792, 0.821, 0.7015], ["O", 0.8587, 0.8563, 0.8307], ["La", 0.2025, 0.5742, 0.7205], ["La", 0.9468, 0.7301, 0.7828], ["O", 0.2171, 0.2203, 0.4622], ["O", 0.8698, 0.8795, 0.9726], ["O", 0.7693, 0.473, 0.9468], ["O", 0.4807, 0.6765, 0.7936], ["La", 0.4347, 0.3887, 0.654], ["La", 0.9927, 0.3133, 0.7438], ["La", 0.8604, 0.2982, 0.5588], ["La", 0.9211, 0.8196, 0.897], ["La", 0.8099, 0.4515, 0.8253], ["O", 0.1616, 0.6998, 0.7843], ["La", 0.4617, 0.0876, 0.8346], ["O", 0.4863, 0.9173, 0.6188], ["O", 0.9626, 0.0223, 0.8866], ["O", 0.072, 0.985, 0.6299], ["La", 0.6516, 0.7876, 0.598], ["O", 0.2943, 0.696, 0.6023], ["O", 0.6442, 0.4506, 0.7753], ["La", 0.516, 0.8111, 0.4964], ["O", 0.62, 0.6109, 0.9887], ["O", 0.468, 0.267, 0.7985], ["O", 0.714, 0.1809, 0.4497], ["La", 0.2868, 0.0345, 0.481], ["O", 0.2719, 0.9291, 0.9529], ["O", 0.2889, 0.1194, 0.6018], ["O", 0.5346, 0.0228, 0.463], ["O", 0.6813, 0.3658, 0.5228], ["La", 0.6432, 0.2417, 0.7558], ["La", 0.5068, 0.0886, 0.5697], ["La", 0.7341, 0.2534, 0.9271], ["O", 0.1313, 0.1241, 0.9731], ["O", 0.2162, 0.7863, 0.6962], ["La", 0.1851, 0.9496, 0.7405], ["O", 0.0452, 0.7466, 0.5898], ["La", 0.25, 0.7252, 0.9318], ["O", 0.9576, 0.5816, 0.8667], ["O", 0.9551, 0.8579, 0.728], ["O", 0.1696, 0.8353, 0.8815], ["La", 0.5828, 0.6265, 0.737], ["O", 0.8215, 0.295, 0.8712], ["O", 0.3356, 0.1581, 0.8867], ["O", 0.5213, 0.4156, 0.8935], ["O", 0.3751, 0.8823, 0.4314], ["O", 0.8685, 0.104, 0.524], ["O", 0.0229, 0.29, 0.5168], ["La", 0.9982, 0.4737, 0.9261], ["Zn", 0.033, 0.4568, 0.5066], ["La", 0.424, 0.5753, 0.5651], ["O", 0.8483, 0.4015, 0.4347], ["La", 0.615, 0.598, 0.9177], ["O", 0.9365, 0.2557, 0.683], ["La", 0.8214, 0.0949, 0.8382], ["O", 0.384, 0.3605, 0.9809], ["O", 0.3156, 0.5771, 0.8615], ["La", 0.4008, 0.7529, 0.6596], ["Zn", 0.8063, 0.169, 0.6596], ["O", 0.6168, 0.6675, 0.54], ["O", 0.1148, 0.1505, 0.7424], ["O", 0.4764, 0.8833, 0.8609], ["O", 0.3821, 0.9385, 0.5344], ["La", 0.6506, 0.7943, 0.829], ["La", 0.1634, 0.0452, 0.9031], ["O", 0.4681, 0.7497, 0.9486], ["La", 0.3246, 0.3604, 0.9099], ["O", 0.3202, 0.4191, 0.5979], ["La", 0.2223, 0.2699, 0.551], ["O", 0.3256, 0.0559, 0.7068], ["O", 0.8837, 0.8813, 0.428], ["Zn", 0.0264, 0.1297, 0.496], ["O", 0.0625, 0.0127, 0.4545], ["O", 0.6467, 0.0899, 0.8783], ["O", 0.4125, 0.2026, 0.5214], ["O", 0.1689, 0.7603, 0.4538], ["O", 0.4907, 0.2671, 0.7093], ["O", 0.9575, 0.5123, 0.7802], ["La", 0.0142, 0.7944, 0.6596], ["O", 0.8409, 0.2553, 0.7871], ["La", 0.5001, 0.0709, 0.6718], ["La", 0.7425, 0.9197, 0.7285], ["Zn", 0.0228, 0.8352, 0.4703], ["O", 0.245, 0.3433, 0.6852], ["O", 0.304, 0.9781, 0.799], ["O", 0.211, 0.5117, 0.952]]}, "definitions": "The barrier for holes is the channel's valence edge less the insulator's, and that for electrons is the insulator's conduction edge less the channel's. By our own rule, the glass's valence edge passes over one filled level for every 20 anions, which in oxides usually puts it 0.2 to 0.7 eV under the highest, and with nitrogen can put it further. Its conduction edge passes over up to as many empty levels that are spread over fewer than ten atoms.", "run_times": ["r²SCAN and HSE06 on the channel's crystal in our DFT code (8 atoms): 49 s on 16 vCPUs (AMD EPYC).", "melt, quench and vibrations of the glass with PET-MAD, 6 runs (93 atoms): 1,707 to 2,538 s each on 4 vCPUs (AMD EPYC).", "r²SCAN relaxation of the glass in our DFT code, 6 runs (93 atoms): 210 to 1,555 s each on 16 vCPUs (AMD EPYC, Intel Xeon).", "levels of the glass in our DFT code, once with HSE06 and twice with dielectric-dependent PBE0, 6 runs (93 atoms): 296 to 939 s each on 16 vCPUs (AMD EPYC, Intel Xeon).", "melt and quench of the insulator on the channel with PET-MAD, 10 runs (215 atoms): 622 to 1,944 s each on 16 vCPUs (AMD EPYC, Intel Xeon).", "r²SCAN relaxation of the stack in our DFT code, 10 runs (215 atoms): 263 to 791 s each on 16 vCPUs (AMD EPYC, Intel Xeon)."]}